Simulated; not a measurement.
{"step": "Al(CH3)Cl2* → Al(CH3)Cl* + Cl*", "face": "IrAl(110)", "about": "Part of a network of reactions for the thermal atomic layer deposition of IrAl on itself. The slab was cut from the crystal at rev-vdW-DF2's lattice (a = 3.006 Å), and is 6.5 Å thick, with its lowest 50% of atoms held and Al and Ir outermost. In rev-vdW-DF2 it had the lowest surface energy, by only 1 to 3%, of 8 endings of 5 low-index faces that aren't polar, each in its smallest cell, at chemical potentials midway between those of the film's equilibria with its two neighbouring solids. In rev-vdW-DF2's tests of this slab with Cl, CO and an adatom, a finer k-mesh than the energies' moved an energy of adsorption by up to 0.04 eV (2.2%), a wider cell (where the site was the same) by 0.02 eV (1.0%), and more held layers by 0.08 eV (4.1%), where the percentages are of those energies' mean size.", "method": "Plane-wave PAW DFT in our DFT code. rev-vdW-DF2 made the structures and vibrations, from starts that learned potentials proposed, and r²SCAN+rVV10, optB88-vdW and RPBE are single points on those structures. optB88-vdW is close kin to rev-vdW-DF2, so their agreement shows little, and RPBE has no dispersion, so it binds large fragments too weakly. A star marks what is adsorbed. Each fragment is alone in its cell on a clean face, where a film that grows is crowded and rough. Energies are electronic, with no zero-point energy unless they say so. The slab is Al32Ir32, with its lowest 32 atoms held, in a cell of 1.02 nm² by 25 Å, with a dipole correction. Its k-mesh is 2×2 shifted for structures and 3×3 for energies, which are extrapolated from a Gaussian smearing of 0.2 eV. Each energy had a search for lower electronic states. rev-vdW-DF2's also tested for a magnet, and the other methods have spin only where it found one. Wavenumbers are with the slab held still, so by the reduced mass the stretch of a bond to one of its atoms is too low, by up to about half where that atom is much the lighter. Reactants and products are each at their lowest found, and apart, from runs that aren't among those timed here. Free molecules and solids were relaxed in rev-vdW-DF2 too, in cells and meshes of their own, and each method has one cutoff for them and the slab. Atoms count as bonded within 1.22 times the sum of their covalent radii plus 0.1 Å, and hollows of different stacking aren't told apart.", "search": "The learned potential PET-MAD began 18 scans and 40 guesses with the bonds half made, and refined the lowest, which it also tried at 24 other places. Another learned potential climbed from 32 copies of the lowest tops. DFT tried 2 of the lowest paths, and a lower one may exist. Moves between sites and conformers are taken to be faster than the step. One calculator jumped between all these structures, which is the likely cause of any warning on its trajectory's energy.", "known_errors": ["Against 15 barriers of small molecules on Ru, Rh, Ir and NiAl, derived from measurements (three are those of functionals that match molecular beams, one of them RPBE), the mean absolute error was 0.41 eV (46% of the mean size) in rev-vdW-DF2, 0.50 (55%) in r²SCAN+rVV10, 0.35 (39%) in optB88-vdW and 0.16 (18%) in RPBE. On average rev-vdW-DF2 put the 7 from the gas 0.56 eV (77%) too low, the 5 splittings on the surface 0.29 eV (31%) too low and the 3 recombinations 0.28 eV (22%) too high. In rev-vdW-DF2, 29 differences between them of over 0.2 eV (0.87 on average) were 58% off, and 86% had the right sign. So rev-vdW-DF2 missed our pass mark (0.2 eV and 25%, with differences under 50% off and 85% right in sign). RPBE met it. Trends between faces are barely tested. No measured case had a halogen, a precursor or a large ligand, or was on Mo or a silicide.", "In all 26 whole reactions that were checked against tabulated enthalpies (of metal halides, carbonyls and RuO₄), all four methods put the way from the gaseous precursor to the film too far uphill, by a mean 1.6 to 1.9 eV a molecule (47% to 57% of the mean size). Their spread doesn't show this error, and how it's shared among the steps is unknown.", "A random 162 steps were searched again on PET-MAD alone, about three times as hard and from another seed. In rev-vdW-DF2 its top was over 0.1 eV lower (about 14% of a typical barrier) in 24, and that much higher in 11. Only 10 of the lower ones were converged saddles that lead to the products, and those were at most 0.5 eV lower.", "As a test of the program alone, VASP made r²SCAN+rVV10 single points on the same structures for 1099 steps of smaller fragments without spin. Its barriers differed from our DFT code's by a mean 0.004 eV (0.6% of their mean size), and by at most 0.03."], "outcome": "The top is a saddle that was converged on DFT's forces, with a negative curvature along its mode. DFT relaxations from its two sides gave the structures before and after it. Those could stop at 0.05 eV/Å, so either may be a shelf and no true minimum.", "top_above_the_reactants_eV": {"rev-vdW-DF2": 0.24, "r²SCAN+rVV10": 0.13, "optB88-vdW": 0.31, "RPBE": 0.32, "range": "0.19 eV, 76% of their mean size (0.18 eV without RPBE)"}, "top_above_the_free_molecule_eV": {"rev-vdW-DF2": -1.7, "r²SCAN+rVV10": -2.02, "optB88-vdW": -1.63, "RPBE": -0.61, "range": "1.41 eV, 95% of their mean size (0.39 eV without RPBE)", "signs": "agree"}, "reaction_energy_eV": {"rev-vdW-DF2": 0.04, "r²SCAN+rVV10": 0.03, "optB88-vdW": 0.08, "RPBE": 0.03, "range": "0.05 eV, of values near zero (0.05 eV without RPBE)", "signs": "too near zero to tell"}, "rates": {"about": "By transition-state theory, at kT/h over the highest in free energy of the top and the two sides, with no tunnelling, diffusion or count of equivalent paths. Where two fragments meet, a constant is per site, and is to be multiplied by both coverages. The adsorbate's atoms vibrate harmonically on a rigid slab, with imaginary modes and those under 50 cm⁻¹ raised to that, which understates the entropy of what is loosely bound.", "°C": [200, 300, 400], "forward": {"rev-vdW-DF2_zero_point_change_to_the_top_eV": -0.02, "rev-vdW-DF2_prefactor_over_the_top_at_300_°C_per_s": "9.8e+12", "log10_rate_constant_per_s": {"rev-vdW-DF2": [10.5, 11.0, 11.3], "r²SCAN+rVV10": [11.8, 12.0, 12.2], "optB88-vdW": [9.8, 10.4, 10.8], "RPBE": [9.7, 10.3, 10.7], "range": [2.1, 1.7, 1.5], "range_without_RPBE": [2.0, 1.6, 1.4]}}, "backward": {"rev-vdW-DF2_zero_point_change_to_the_top_eV": 0.0, "rev-vdW-DF2_prefactor_over_the_top_at_300_°C_per_s": "4.0e+12", "log10_rate_constant_per_s": {"rev-vdW-DF2": [10.4, 10.8, 11.1], "r²SCAN+rVV10": [11.6, 11.8, 11.9], "optB88-vdW": [10.1, 10.6, 10.9], "RPBE": [9.6, 10.1, 10.5], "range": [2.0, 1.7, 1.4], "range_without_RPBE": [1.5, 1.2, 1.0]}}, "from_the_gas": {"about": "Of an ideal gas that is trapped at every collision, and then either leaves or takes this step, on 15 sites a nm².", "collisions_per_site_and_s_at_10_Pa": [7600.0, 6900.0, 6400.0], "log10_chance_per_collision": {"rev-vdW-DF2": [0.0, 0.0, 0.0], "r²SCAN+rVV10": [0.0, 0.0, 0.0], "optB88-vdW": [0.0, 0.0, 0.0], "RPBE": [0.0, -0.1, -0.3], "range": [0.0, 0.1, 0.3], "range_without_RPBE": [0.0, 0.0, 0.0]}}}, "in_rev-vdW-DF2": {"apart": {"Al(CH3)Cl2*": "Al to 1 Al and 1 Ir; Cl to 1 Ir; Cl to 1 Al", "Al(CH3)Cl*": "Al to 2 Al and 2 Ir; Cl to 1 Al", "Cl*": "Cl to 2 Al and 1 Ir"}, "along_the_path": {"before": {"eV_against_the_top_on_the_structures_mesh": -0.2, "parting_Al1–Cl7_Å": 2.54, "bonded": "Al to 1 Al and 1 Ir; Cl to 1 Ir; Cl to 1 Al and 1 Ir"}, "top": {"eV_against_the_top_on_the_structures_mesh": 0.0, "parting_Al1–Cl7_Å": 4.05, "bonded": "Al to 1 Ir; Cl to 1 Ir; Cl to 1 Al and 1 Ir"}, "after": {"eV_against_the_top_on_the_structures_mesh": -0.06, "parting_Al1–Cl7_Å": 4.31, "bonded": "Al to 1 Ir; Cl to 1 Ir; Cl to 1 Al and 1 Ir"}}, "at_the_top": {"bonds_to_the_slab_Å": {"Al1–Ir(s)": [2.38], "Cl6–Ir(s)": [2.62], "Cl7–Al(s)": [2.35], "Cl7–Ir(s)": [2.61]}, "own_bonds_Å": {"Al1–C2": 1.95, "C2–H3": 1.1, "C2–H4": 1.1, "C2–H5": 1.1, "Al1–Cl6": 2.27}, "bader_charge_e": 0.06, "bader_charges_e": {"Al1": 2.08, "C2": -0.73, "H3": 0.01, "H4": 0.02, "H5": 0.01, "Cl6": -0.7, "Cl7": -0.62}, "work_function_eV": {"clean": 5.22, "with_it": 4.88}, "d_band_centre_of_the_bonded_atoms_when_clean_eV": -1.69, "largest_move_of_a_slab_atom_Å": 0.15, "wavenumbers_cm-1": "22i 23 50 63 69 116 127 157 160 214 264 347 618 649 667 1171 1392 1395 2931 3007 3024", "structure_Å": "Al1 0.00 0.00 2.16; C2 -0.40 -0.76 3.91; H3 0.46 -0.70 4.59; H4 -0.70 -1.82 3.81; H5 -1.23 -0.22 4.38; Cl6 1.17 1.93 2.43; Cl7 1.51 -3.74 1.83; Ir(s) -0.29 -0.39 -0.17; Ir(s) 1.45 2.01 -0.17; Al(s) 0.44 -2.82 -0.04; Ir(s) 1.55 -5.34 -0.23"}}, "notes": ["No barrier was sought between the gas and its adsorbed state."], "run_times": ["a search for a fragment's poses with the learned potential PET-MAD (71 atoms): 392 s on 16 vCPUs (Intel Xeon).", "a search for a step's saddles with the learned potential PET-MAD (71 atoms): 363 s on 16 vCPUs (AMD EPYC).", "rev-vdW-DF2 search for a saddle and its ends in our DFT code, with the learned potential PET-MAD choosing the steps, 2 runs (71 atoms): 241 to 1,024 s each on 16 vCPUs (Intel Xeon).", "rev-vdW-DF2 relaxation of a slab in our DFT code (64 atoms): 18 s on 16 vCPUs (AMD EPYC).", "rev-vdW-DF2 single point on a slab in our DFT code, with a search for lower electronic states, 3 runs (64 to 71 atoms): 13 to 243 s each on 16 vCPUs (AMD EPYC).", "r²SCAN+rVV10 single point on a slab in our DFT code, with a search for lower electronic states, 2 runs (64 to 71 atoms): 79 to 102 s each on 16 vCPUs (AMD EPYC).", "optB88-vdW single point on a slab in our DFT code, with a search for lower electronic states, 2 runs (64 to 71 atoms): 30 to 34 s each on 16 vCPUs (AMD EPYC).", "RPBE single point on a slab in our DFT code, with a search for lower electronic states, 2 runs (64 to 71 atoms): 19 to 31 s each on 16 vCPUs (AMD EPYC).", "searches for saddles and their ends with a learned potential, and not DFT (71 atoms): 5 s on one shared H100.", "rev-vdW-DF2 force constants of an adsorbate by finite differences in our DFT code, 2 runs (71 atoms): 402 to 614 s each on 16 vCPUs (AMD EPYC, Intel Xeon)."]}